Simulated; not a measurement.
{"formula": "Sr3Ca4Sn3N2", "space_group": "Cmmm", "property": "relaxed structure and formation energy", "method": {"name": "r²SCAN", "program": "dft", "known_error": "On alloys and other crystals with few anions or none in our tests, it missed measured formation enthalpies by 0.05 eV per atom and volumes by 1.5% on average. Its competing phases and elements may have used any of our builds. Put on one zero, their energies agreed within 0.13 meV per atom in nine of ten, but about one magnetic run in fifty ended in another state."}, "notes": ["A learned potential took the relaxation's first steps, and DFT finished it. No distortion of lower symmetry was looked for, except any that an order of spins or orbitals brings, so the crystal may be unstable against one.", "The values with spin–orbit coupling rest on a further run, with no atom moved. All the others leave it out.", "The hull is built from a list of measured and predicted phases of these elements, in the same method. Most of those were relaxed by a learned potential and then loosely by DFT, which in a few left the potential's cell as it was.", "The states at the Fermi level are averaged over about 0.1 eV.", "A label such as Sr1 counts that element's sites, in the structure's order.", "The formation energy is relative to fcc Sr (ferromagnetic in r²SCAN, unlike the real metal; the moments lower that metal by about 8 meV per Sr atom), fcc Ca, grey Sn and N₂ molecules.", "Our list of phases has no other structure of this formula, so none was compared."], "caution": "Some of these results are doubtful; see the notes after them.", "values": {"formation_energy_eV_per_atom": -0.881, "energy_above_hull_meV_per_atom": 11, "cohesive_energy_eV_per_atom": 3.64, "band_gap_eV": 0.0, "states_at_fermi_level_per_eV_per_atom": 0.11, "unenhanced_sommerfeld_coefficient_mJ_per_K2_per_mol_of_atoms": 0.27, "density_g_per_cm3": 4.27, "volume_Å3_per_atom": 26.15, "magnetic_order": "none", "formation_energy_with_spin_orbit_eV_per_atom": -0.882, "band_gap_with_spin_orbit_eV": 0.0, "states_at_fermi_level_with_spin_orbit_per_eV_per_atom": 0.11, "dimensions_of_bonding": 3, "is_polar": false, "nearest_neighbours_Å": {"Ca–N": 2.24, "Sr–N": 2.61, "Sn–Sn": 3.11, "Sr–Sn": 3.48}, "neighbours": {"Sr1": "2 N at 2.70 Å (180° apart), 4 Ca at 3.50 Å and 4 Sn at 3.57 Å", "Sr2": "2 N at 2.61 Å (170° apart), 4 Sn (2 at 3.48 and 2 at 3.66 Å), 6 Ca (4 at 3.57 and 2 at 3.58 Å) and 2 Sr at 3.60 Å", "Ca1": "1 N at 2.24 Å, 6 Sn (2 at 3.41 and 4 at 3.58 Å), 4 Ca (2 at 3.44 and 2 at 3.48 Å) and 2 Sr at 3.58 Å", "Ca2": "2 N at 2.44 Å (171° apart), 2 Ca at 3.44 Å, 6 Sr (2 at 3.50 and 4 at 3.57 Å) and 4 Sn (2 at 3.62 and 2 at 3.75 Å)", "Sn1": "8 Sr (4 at 3.48 and 4 at 3.57 Å) and 4 Ca at 3.62 Å [cuboctahedron]", "Sn2": "2 Sn at 3.11 Å, 8 Ca (2 at 3.41, 4 at 3.58 and 2 at 3.75 Å) and 2 Sr at 3.66 Å", "N": "3 Ca (1 at 2.24 and 2 at 2.44 Å) and 3 Sr (2 at 2.61 and 1 at 2.70 Å) [NCa₃Sr₃ octahedron, angles 85 to 95°]"}, "lowest_mixture_of_other_formulas": [{"formula": "Ca7Sn3N2", "space_group": "Cmmm", "share_of_atoms": 0.571, "formation_energy_eV_per_atom": -0.953, "structure_is_from": "Alexandria"}, {"formula": "Sr7Sn3N2", "space_group": "Pmna", "share_of_atoms": 0.429, "formation_energy_eV_per_atom": -0.811, "structure_is_from": "OQMD"}], "energy_above_that_mixture_meV_per_atom": 11}, "structure": {"cell": {"a": 4.875, "b": 24.703, "c": 5.211}, "sites": [["Sr", "2a", 0, 0, 0], ["Sr", "4j", 0, 0.1003, 0.5], ["Ca", "4i", 0, 0.1999, 0], ["Ca", "4i", 0, 0.3984, 0], ["Sn", "2c", 0.5, 0, 0.5], ["Sn", "4j", 0, 0.289, 0.5], ["N", "4i", 0, 0.1091, 0]], "relaxed_in": "r²SCAN", "before_relaxation": {"source": "a calculated one from the Open Quantum Materials Database", "space_group": "Cmmm", "cell": {"a": 4.896, "b": 24.697, "c": 5.218}, "sites": [["Sr", "2a", 0, 0, 0], ["Sr", "4j", 0, 0.101, 0.5], ["Ca", "4i", 0, 0.2003, 0], ["Ca", "4i", 0, 0.3983, 0], ["Sn", "2c", 0.5, 0, 0.5], ["Sn", "4j", 0, 0.2893, 0.5], ["N", "4i", 0, 0.1091, 0]]}}, "notes_on_the_results": {"notes": ["No moments survive from a start with parallel spins.", "It has no gap, as the valence and conduction bands overlap, by at least 0.42 eV.", "With spin–orbit coupling it has no gap, as the valence and conduction bands overlap by at least 0.37 eV. Without it there is none, as they overlap by at least 0.42 eV. The two overlaps come from different k-points, so a change in them needn't all be the coupling's.", "Its bands, in r²SCAN, touch or overlap only slightly, and that functional can close a real gap."]}, "run_times": {"relaxation_and_ground_state": ["The learned potential PET-MAD, first guess at the structure, which DFT may not use (12 atoms): 10 s on 4 vCPUs (AMD EPYC).", "r²SCAN single point, 3 runs (12 atoms): from 16 s (100 k-points, light settings) to 26 s (30 k-points, spin-polarised) on 4 vCPUs (AMD EPYC), summing to 65 s.", "r²SCAN single point (12 atoms, 320 k-points): 11 s on 16 vCPUs (AMD EPYC).", "r²SCAN relaxation (12 atoms, 189 k-points, 5 steps): 15 s on 16 vCPUs (AMD EPYC).", "r²SCAN single point with band energies, 2 runs (12 atoms, 160 k-points): 14 s (bands at 125 k-points) and 18 s (bands at 432 k-points) on 16 vCPUs (AMD EPYC).", "r²SCAN single point with band energies, 2 runs (12 atoms, 160 k-points): 20 s (bands at 17 k-points) and 22 s (bands at 10 k-points) on 4 vCPUs (AMD EPYC).", "r²SCAN single point with density of states (12 atoms, 72 k-points, 576-point k-mesh for the density of states): 15 s on 16 vCPUs (AMD EPYC).", "r²SCAN+SOC single point with density of states (12 atoms, 72 k-points, 576-point k-mesh for the density of states): 43 s on 16 vCPUs (AMD EPYC).", "r²SCAN+SOC single point with band energies (12 atoms, 72 k-points, bands at 12 k-points): 15 s on 16 vCPUs (AMD EPYC).", "Together these used 43 vCPU-minutes."]}}